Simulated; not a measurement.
{"property": "core-level binding energies and their shifts (XPS)", "surface": "α-quartz SiO₂(10-10) with 7.6 vicinal silanols per nm²", "species": "AlMe2Cl (chlorodimethylaluminium), adsorbed whole. Its Al is bonded to 1 O of the surface. It accepts 1 hydrogen bond.", "structure_from": "r²SCAN+rVV10 in our DFT code relaxed it, after a search with a learned potential. It's the lowest structure found in which the adsorbate stays whole, and its reactions, which may lead lower, weren't searched for. In that functional it lies at -1.43 eV from the clean slab and the free adsorbate.", "series": ["Core levels after adsorption of the methylaluminium chlorides on α-quartz SiO₂(10-10) with 7.6 vicinal silanols per nm², changing the number of Cl", "Core levels after adsorption of compounds of Al on α-quartz SiO₂(10-10) with 7.6 vicinal silanols per nm², changing the ligands", "Core levels after adsorption of AlMe2Cl on hydroxylated SiO₂, changing its form and face"], "slab": "The slab was cut from the bulk crystal, with six planes of Si. Its lowest layers are held at the bulk's places, and their cut bonds are capped with OH. Its top was annealed with the learned potential PET-MAD-S 1.6, and r²SCAN+rVV10 then chose among several forms. Here its cell has 30 Si, 70 O, 26 H, Al, 2 C and Cl in all, on 1.31 nm², which makes 0.76 of the added species per nm².", "definition": "A binding energy is the energy that takes one electron out of that atom's core shell, with the other electrons relaxed and the nuclei held, as in the main line of an X-ray photoelectron spectrum (XPS). It counts from the clean face's vacuum level, with the substrate's own lines held where they are on the clean face, as spectra are aligned in practice. A measured spectrum counts from the sample's Fermi level, and so lies several eV lower, so it's the distances between the lines here, the substrate's included, that compare with one. A shift is this line less the other, so that a positive one is a higher binding energy. Its initial-state part is the change in the depth of the shell's Kohn–Sham level without a hole, and its final-state part is the rest, which is negative where the hole is better screened. Satellites, multiplets and vibrations are left out.", "method": "Plane-wave PAW DFT in VASP 6.6.1, in r²SCAN, HSE06 and PBEsol, all on that one structure, with a cutoff of 450 eV, real-space projectors, Gaussian smearing of 0.05 eV, the Γ point, and the Coulomb kernel cut off across the vacuum. The PAW files are Si_GW, O, H, Al_GW, C and Cl_GW. Each energy is the difference of two self-consistent total energies, with and without the hole (ΔSCF). The hole is spherical and has no spin, and the rest of the core is frozen. The runs have no spin. The electron leaves the slab. Our own classical correction turns the thin slab, with a hole in every cell, into a thick solid with one hole. It treats the hole as a charge in a layered dielectric (after Komsa and Pasquarello, Phys. Rev. Lett. 110, 095505, 2013), whose permittivity is the slab's own answer to a field in r²SCAN. With a hole the bands' fillings are held, with few or no empty bands, so VASP's warnings of too few bands and of their order are expected. The energy is minimised until a step gains under 3 meV, or for at most 16 steps (twice, if those still gain over 30), in PBEsol from the ground state's orbitals, and then in each other functional from the last one's. That aims at the state which grows out of the ground state, though where the hole pulls an empty level down, electrons can drift into it. Charges are Bader's, from critic2, and count the hole's own. They're only a rough guide to a shift, since a hole makes its atom's basin swell, and the border between two atoms of one element moves easily. So a species' gain of Bader electrons overstates what the hole draws from the slab, most of all where its atom is bonded to the surface. A bond here is a distance within about 0.4 Å of the sum of two covalent radii.", "scale": "The calculation gives only differences, so each functional is made to match one measured line of each element, which no shift depends on: Al 2p3/2 at 72.7 eV from the Fermi level in aluminium (as given by Preobrajenski et al., 2021), with HSE06 made to match r²SCAN on AlCl3 gas instead; Cl 2p3/2 at 207.39 eV in HCl gas (as given by Beach, 1985); C 1s at 290.84 eV in CH4 gas (as given by Wang and Chong, 2025); O 1s at 539.9 eV in H2O gas (as given by Ozaki et al., 2016); Si 2p3/2 at 107.1 eV in SiH4 gas (our estimate from the 107.3 eV that Ozaki et al., 2016 give for Si 2p, which we take for the doublet's centre). ", "known_errors": "Our lab check was on OH, water and small molecules on oxides, half of them on TiO₂. r²SCAN missed 14 measured shifts between two lines of one element in one sample by 0.30 eV on average, or 11% of their mean size (HSE06 by 0.31 eV and PBEsol by 0.29 eV), and by 1.1 at most, and had the right sign in 14 of the 14 of 0.2 eV or more. It missed 4 distances between lines of unlike elements by 0.34 eV on average, or 0.16% (HSE06 by 0.26 eV and PBEsol by 0.53 eV), and by 0.5 at most. That met our own marks. It had no case like this one, with such a species on this sort of substrate, so these values' errors may be larger. The scale of Al is set in a metallic crystal, and carries over to other materials less well. On such scales r²SCAN's binding energies of gases were off from measurements by -0.1 to +0.1 eV for Sn, -1.2 to -0.3 eV for Ti, -1.1 to -0.3 eV for Cr, +0.3 to +0.4 eV for Fe and +0.2 to +0.9 eV for Co (at most 0.3%), and no other element was tested. A distance between such a line and another element's has that error too, and shifts between like compounds should be surer. On the molecules by which we chose the PAW files, r²SCAN's shifts differed on average from those of all-electron PySCF, whose whole core relaxes, by 0.15 eV for Al (6%; 6 molecules; 0.09 eV in the final-state part alone), 0.09 eV for Cl (3%; 7 molecules; 0.03 eV in the final-state part alone), 0.05 eV for C (1%; 10 molecules; 0.03 eV in the final-state part alone), 0.03 eV for O (2%; 8 molecules; 0.05 eV in the final-state part alone) and 0.18 eV for Si (7%; 6 molecules; 0.11 eV in the final-state part alone). In tests on a few insulators and semiconductors, a line moved by 0.03 eV on average and 0.16 at most with the holes twice as far apart, at the same coverage (21 holes, in PBEsol); by 0.03 eV on average and 0.10 at most with a thicker slab (9 holes, in PBEsol); by 0.01 eV on average and 0.08 at most with a finer k-mesh (15 holes, in PBEsol); by 0.03 eV on average and 0.13 at most with a cutoff of 600 eV and exact projectors (9 holes, in r²SCAN). Between our thin slabs of one compound, the distance of the substrate's own lines from each other varies by up to about 0.4 eV (0.7 in SrTiO₃). No shift of a surface species from a free molecule was checked against measurements, and such a one also has the error of the face's vacuum level. The lines are for this coverage, and include the field of the species in the other cells. In three PBEsol tests outside metals, a quarter of the coverage moved a line by 0.14 to 0.37 eV, or 14 to 27% of the species' change to the vacuum level. A line also depends on its structure: bonds 0.02 Å shorter moved one molecule's Hf 4f by 0.22 eV.", "substrate": {"about": "Its own lines are of a hole on one atom near the clean slab's middle, which is only 5 Å under its outermost atoms, moved by their initial-state shifts to the mean of that element's atoms there.", "binding_energy_eV": {"Si 2p3/2": {"r²SCAN": 108.79, "HSE06": 108.83, "PBEsol": 108.53}, "O 1s": {"r²SCAN": 538.12, "HSE06": 538.09, "PBEsol": 538.08}}, "electronic_permittivity_in_the_slab's_middle_in_r²SCAN": 2.4, "change_of_the_vacuum_level_from_the_clean_face's_in_r²SCAN_eV": 0.34}, "lines": [{"line": "Al 2p3/2", "atom": "Al1", "which_is": "Al in AlMe2Cl, bonded to 2 C and Cl, and to O of the surface", "atoms_like_it_with_itself": 1, "bond_lengths_ang": {"C": [1.95, 1.96], "Cl": [2.2], "surface O": [1.92]}, "height_over_the_clean_face's_outermost_heavy_atom_ang": 1.8, "binding_energy_eV": {"r²SCAN": 79.05, "HSE06": 79.0, "PBEsol": 78.91}, "shifts": [{"from": "free AlMe2Cl's Al bonded to 2 C and Cl", "eV": {"r²SCAN": -1.4, "HSE06": -1.43, "PBEsol": -1.45}, "initial-state_part_in_r²SCAN_eV": -0.56, "final-state_part_in_r²SCAN_eV": -0.84}], "in_r²SCAN": {"bader_charge_without_and_with_the_hole_e": [2.33, 2.48], "species'_gain_of_bader_electrons_with_the_hole": 0.13, "correction_for_the_hole's_images_already_included_eV": 2.72}}, {"line": "Cl 2p3/2", "atom": "Cl2", "which_is": "Cl in AlMe2Cl, bonded to Al", "atoms_like_it_with_itself": 1, "bond_lengths_ang": {"Al": [2.2]}, "hydrogen_bonds": ["accepted from O, 2.08 Å from the H"], "height_over_the_clean_face's_outermost_heavy_atom_ang": 2.3, "binding_energy_eV": {"r²SCAN": 204.4, "HSE06": 204.37, "PBEsol": 204.4}, "shifts": [{"from": "free AlMe2Cl's Cl bonded to Al", "eV": {"r²SCAN": -0.95, "HSE06": -0.96, "PBEsol": -0.96}, "initial-state_part_in_r²SCAN_eV": -0.16, "final-state_part_in_r²SCAN_eV": -0.79}], "in_r²SCAN": {"bader_charge_without_and_with_the_hole_e": [-0.81, 0.01], "species'_gain_of_bader_electrons_with_the_hole": 0.09, "correction_for_the_hole's_images_already_included_eV": 2.75}}, {"line": "C 1s", "atom": "C3", "which_is": "C in AlMe2Cl, bonded to 3 H and Al", "atoms_like_it_with_itself": 1, "bond_lengths_ang": {"H": [1.09, 1.09, 1.1], "Al": [1.95]}, "height_over_the_clean_face's_outermost_heavy_atom_ang": 2.6, "binding_energy_eV": {"r²SCAN": 288.61, "HSE06": 288.64, "PBEsol": 288.69}, "shifts": [{"from": "free AlMe2Cl's C bonded to 3 H and Al", "eV": {"r²SCAN": -1.3, "HSE06": -1.3, "PBEsol": -1.31}, "initial-state_part_in_r²SCAN_eV": -0.65, "final-state_part_in_r²SCAN_eV": -0.65}], "in_r²SCAN": {"bader_charge_without_and_with_the_hole_e": [-0.73, -1.38], "species'_gain_of_bader_electrons_with_the_hole": 0.07, "correction_for_the_hole's_images_already_included_eV": 2.8}}, {"line": "C 1s", "atom": "C4", "which_is": "C in AlMe2Cl, bonded to 3 H and Al", "atoms_like_it_with_itself": 1, "bond_lengths_ang": {"H": [1.09, 1.09, 1.1], "Al": [1.96]}, "height_over_the_clean_face's_outermost_heavy_atom_ang": 1.9, "binding_energy_eV": {"r²SCAN": 288.94, "HSE06": 288.97, "PBEsol": 289.0}, "shifts": [{"from": "free AlMe2Cl's C bonded to 3 H and Al", "eV": {"r²SCAN": -0.96, "HSE06": -0.97, "PBEsol": -0.99}, "initial-state_part_in_r²SCAN_eV": -0.18, "final-state_part_in_r²SCAN_eV": -0.78}], "in_r²SCAN": {"bader_charge_without_and_with_the_hole_e": [-0.67, -1.37], "species'_gain_of_bader_electrons_with_the_hole": 0.08, "correction_for_the_hole's_images_already_included_eV": 2.72}}, {"line": "O 1s", "atom": "O5", "which_is": "surface O bonded to H and Si, and to Al of the species", "atoms_like_it_with_itself": 1, "bond_lengths_ang": {"H": [1.02], "Si": [1.65], "species Al": [1.92]}, "hydrogen_bonds": ["donated to O, 1.52 Å from the H"], "height_over_the_clean_face's_outermost_heavy_atom_ang": 0.0, "binding_energy_eV": {"r²SCAN": 539.12, "HSE06": 539.1, "PBEsol": 539.02}, "shifts": [{"from": "the substrate's own line", "eV": {"r²SCAN": 1.0, "HSE06": 1.01, "PBEsol": 0.94}, "initial-state_part_in_r²SCAN_eV": 0.86, "final-state_part_in_r²SCAN_eV": 0.14}], "in_r²SCAN": {"bader_charge_without_and_with_the_hole_e": [-1.58, -0.93], "correction_for_the_hole's_images_already_included_eV": 2.53}}], "agreement_of_the_functionals": {"shifts_whose_sign_they_agree_on": 5, "shifts_whose_sign_they_disagree_on": 0, "their_mean_span": "0.04 eV, or 3% of the shifts' mean size"}, "clean_face's_top_atoms'_binding_energies_in_r²SCAN_eV": ["O bonded to H and Si, 0.0 Å deep: 538.27", "O bonded to H and Si, 0.3 Å deep: 538.90", "O bonded to 2 Si, 1.1 Å deep: 538.25", "O bonded to 2 Si, 1.6 Å deep: 538.41", "O bonded to 2 Si, 2.6 Å deep: 538.11"], "structure": {"about": "In Å, with z along the outward normal. The atoms with lines are numbered, and the rest of the species and the slab's nearest atoms follow.", "cell_ang": [[11.121, 0.0, 0.0], [0.937, 11.766, 0.0], [0.0, 0.0, 23.0]], "atoms": ["Al1 0.00 0.00 0.00", "Cl2 1.99 0.83 0.42", "C3 -1.41 1.14 0.71", "C4 -0.05 -1.96 0.09", "O5 -0.07 0.37 -1.88", "H -2.37 0.97 0.22", "H -1.17 2.20 0.61", "H -1.57 0.96 1.78", "H -0.80 -2.36 -0.61", "H -0.34 -2.32 1.08", "H 0.93 -2.39 -0.14", "H -0.39 1.33 -2.03", "Si 0.08 -0.56 -3.24", "H 0.30 -3.85 -1.43", "H 2.99 0.69 -1.40", "O -0.88 2.76 -2.21", "O 0.65 0.41 -4.39", "O 1.12 -1.74 -2.91", "H -1.78 2.87 -1.87", "O -1.34 -1.23 -3.61", "H -2.93 -3.49 -1.84", "O 0.81 -4.26 -2.14", "O -2.56 -4.39 -1.80", "O 3.45 0.39 -2.21", "O -3.97 2.69 -1.83", "O -3.47 -1.87 -2.19", "O -3.05 0.62 -3.01", "Si 1.37 -3.28 -3.33", "Si -2.92 -0.93 -3.41"]}, "run_times": ["the ground state of a slab in VASP, in PBEsol and then r²SCAN and then HSE06, with its answer to a field (130 atoms): 1,166 s on 16 vCPUs (Intel Xeon).", "a core hole of a slab in VASP, in PBEsol and then r²SCAN and then HSE06, 5 runs (130 atoms): 541 to 702 s each on 16 vCPUs (AMD EPYC, Intel Xeon)."]}